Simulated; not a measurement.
{"formula": "CsTaB2O6", "space_group": "Pmn2_1", "property": "point defect", "of": {"defect": "interstitial H"}, "method": {"name": "r²SCAN supercell at one k-point, searched from several starting structures in PBEsol, corrected for its size, and set against HSE06's band edges", "program": "VASP 6.6.1, with our DFT code for the band edges and the permittivity, and pydefect 0.10.1 for the correction", "known_error": "Hydrogen's levels were 0.07 eV from measured ones on average in eight semiconductors, though in wide gaps it came out deep where a shallow state is also seen; formation energies were 0.5 eV off for Schottky and Frenkel pairs, nearly all in halides, and a like calculation of neutral oxygen vacancies was 0.8 eV off."}, "notes": ["Charges from +1 to −1 were calculated, in a supercell of 80 atoms whose images lie 10.9 Å apart. There, at one mean-value k-point, away from Γ, VASP relaxed eleven defect structures with PBEsol, and then, with r²SCAN, the best at each charge that the defect held. A relaxation stops, often at its first step in the second functional, once it is predicted to gain under 4 meV more in the first or 8 meV in the second, and that gain is counted. One that runs out of steps may have up to 50 meV left. The size correction (after Kumagai and Oba) uses a static permittivity of 10 to 22 by axis.", "Only its likeliest places were calculated, so a lower one may have been missed. Only the nearest neighbours are listed, so longer bonds may be left out. In such a compound of Ta, HSE06's gap may be too wide as well as too narrow, and the levels' depths err with it. The edges' error also passes into the formation energies of charged states, and of those with a shallow or localised carrier.", "The remaining notes are on the crystal's structure and ground state.", "In a wide-gap oxide of Ti, V, Nb, Ta, Mo or W, the gap in r²SCAN is typically 0 to 15% below the measured edge of absorption, by our tests."], "structure": {"cell": {"a": 7.606, "b": 3.91, "c": 9.834}, "sites": [["Cs", "2a", 0, -0.0164, 0], ["Ta", "2a", 0, 0.5592, 0.3852], ["B", "4b", 0.1626, 0.4938, 0.6741], ["O", "2a", 0, 0.0382, 0.3827], ["O", "2a", 0, 0.4806, 0.7402], ["O", "4b", 0.1756, 0.5334, 0.5378], ["O", "4b", 0.1914, 0.5368, 0.2517]], "relaxed_in": "r²SCAN", "starting_structure": "a measured one from the Crystallography Open Database"}, "values": {"host_band_gap_eV": 4.94, "stable_charges": [1, -1], "transition_levels": [{"charges": "+1/-1", "above_valence_band_eV": 3.85, "below_conduction_band_eV": 1.08}], "formation_energy_with_fermi_level_at_valence_band_top_eV": {"+1": -2.53, "-1": 5.17}, "formation_energy_with_fermi_level_in_mid_gap_eV": -0.06, "growth_for_these_energies": {"favours_the_defect": "most", "chemical_potentials_from_elements_at_0_K_eV": {"H": -0.71}, "in_equilibrium_with": ["H₂ gas at 1000 K and 1 bar"]}}, "ground_state": {"method": "r²SCAN", "program": "our DFT code", "energy_above_hull_meV_per_atom": 0, "magnetic_order": "none"}, "notes_on_the_results": {"notes": ["Aligned by the mean electrostatic potential, HSE06's valence-band top lies 0.74 eV below r²SCAN's, and its conduction-band bottom 0.24 eV above r²SCAN's, whose gap is 3.95 eV with the supercell's settings. These values leave out spin–orbit coupling, which narrows the ground state's gap by 0.05 eV. Unless it is said below, a deep level stays put while those edges move, so its depth changes by that edge's shift.", "The level (+1/−1) takes more than one electron at once (negative U), and there the charge 0 lies 0.48 eV higher with its electron self-trapped (and its self-interaction taken out).", "At a charge of +1, it has 1 O at 0.98 Å. At a charge of −1, it has 1 B at 1.25 Å.", "The following capture's numbers are only for information, and aren't settled, since one of its two states is never stable. At a charge of 0 the defect can capture a hole from the valence-band top, which frees 4.34 eV. The atoms then move, by 3.1 amu^½ Å in mass-weighted distance, and give 0.70 eV to phonons, so the emission peaks at 3.63 eV. Of that relaxation, 0.40 eV is the correction for the cell's size, mostly for the ions' polarisation beyond it. The motion and its forces are only those within the cell. By the forces that set off that motion, the phonons' mean energy is 114 meV, and so the Huang–Rhys factor is 6.2. That makes the band 0.67 eV wide at half its height in the cold, and 0.68 eV at 300 K. The two states' parabolas cross 4.7 eV up, which is the classical barrier to capture without light. Any error in HSE06's gap passes into these energies. This capture is at the level (+1/0), 4.34 eV above the valence-band top and 0.60 eV below the conduction-band bottom. That isn't among the levels above, since the state at a charge of 0 misses being stable by 0.48 eV where it comes nearest. In that state the electron traps itself. 53% of its orbital is on one Ta, with 23% on another Ta nearby. The first Ta's 6 bonds to O, of 1.86 to 2.13 Å, change by between −0.01 and +0.06 Å.", "With the Fermi level at the valence-band top, the formation energy is 1.81 eV at a charge of 0. By these runs that charge is never stable.", "H₂ is taken as no richer than at 1000 K and 1 bar, and all else is at 0 K. Steam and hydrogen's other gaseous compounds are counted only as solids at 0 K, so in a crystal that hydrogen reduces easily the true formation energy is higher. With the Fermi level less than 2.53 eV above the valence-band top its energy is below zero, so it would form until it had pushed the Fermi level back."]}, "run_times": {"this_property": ["Our DFT code, r²SCAN single point (20 atoms, 36 k-points): 14 s on 4 vCPUs (AMD EPYC).", "Our DFT code, HSE06 single point with band energies (20 atoms, 20 k-points, bands at 3 k-points): 68 s on 16 vCPUs (AMD EPYC).", "Our DFT code, r²SCAN single point with band energies (20 atoms, 72 k-points, bands at 4 k-points): 21 s on 4 vCPUs (AMD EPYC).", "Our DFT code, r²SCAN DFPT Γ-point phonons, permittivity and Born charges with their ground state (20 atoms, 36 k-points, further k-points of its own for the field's response): 64 s on 16 vCPUs (AMD EPYC).", "pydefect, finite-size charge corrections, 15 runs: 2 to 5 s each on 4 vCPUs, summing to 46 s.", "Its runs, timed or not, include those on the perfect crystal, and any on an element, but not those behind its hull of competing phases."]}}